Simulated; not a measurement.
{"formula": "Te6O11Cl2", "space_group": "Cmcm", "property": "effective masses", "method": {"name": "r²SCAN+rVV10 without spin–orbit coupling or phonons, as the bare bands' conductivity masses, averaged over each edge's carriers at 300 K", "program": "The DFT code and BoltzTraP2 26.3.1", "known_error": "In our tests against HSE06 with spin–orbit coupling, r²SCAN's mean masses were 8% off for the electrons of 12 semiconductors and 13% off for the holes of nine, which were mostly too light."}, "notes": ["A carrier's mass is the harmonic mean over directions.", "The distance to the next band is the least at one k-point, among the states within 0.1 eV of the edge.", "Spin–orbit coupling on its heavy atoms can change the masses markedly.", "Coordinates of k are in the reciprocal axes of the conventional cell.", "The remaining notes are on the crystal's structure and ground state.", "The gap in r²SCAN+rVV10 is typically 20 to 30% too narrow, by our tests.", "With spin–orbit coupling a gap in r²SCAN+rVV10 is usually too narrow, so it needn't be nearer the real one than the gap without."], "caution": "The crystal's structure or ground state is in some doubt; see the notes after the results.", "structure": {"cell": {"a": 11.728, "b": 6.833, "c": 15.199}, "sites": [["Te", "8f", 0, 0.0804, 0.139], ["Te", "16h", 0.1573, 0.3679, 0.5882], ["Cl", "8g", 0.1649, 0.3038, 0.25], ["O", "4c", 0, 0.9371, 0.25], ["O", "8f", 0, 0.4214, 0.6152], ["O", "16h", 0.1203, 0.0765, 0.5936], ["O", "16h", 0.1517, 0.3351, 0.0366]], "relaxed_in": "r²SCAN+rVV10", "starting_structure": "a measured one from the Crystallography Open Database"}, "values": {"electron_mass_mₑ": 1.6, "electron_masses_by_direction_mₑ": {"along b": 1.1, "along c": 1.8, "along a": 2.6}, "electron_density_of_states_mass_mₑ": 3.2, "effective_density_of_conduction_states_at_300_K_per_cm3": 1.4e+20, "conduction_bottom_at": "zone-boundary point k = (0.5, 0.5, 0)", "distance_to_the_next_conduction_band_eV": 0.0, "hole_mass_mₑ": 3.0, "hole_masses_by_direction_mₑ": {"along b": 1.8, "along c": 2.6, "along a": 17}, "hole_density_of_states_mass_mₑ": 4.8, "effective_density_of_valence_states_at_300_K_per_cm3": 2.6e+20, "valence_top_at": "near k = (0.33, 0, 0)", "distance_to_the_next_valence_band_eV": 0.0}, "ground_state": {"method": "r²SCAN+rVV10", "program": "dft", "energy_above_hull_meV_per_atom": 0, "magnetic_order": "none"}, "notes_on_the_results": {"notes": ["The remaining notes are on the crystal's structure and ground state.", "The crystal's relaxation began in space group P2_1/m with 38 atoms in the primitive cell, and ended within 0.03 Å of the higher symmetry of space group Cmcm.", "The ground state's band edges weren't searched for again with spin–orbit coupling, so its gap with that may be too wide."]}, "run_times": {"this_property": ["r²SCAN+rVV10 single point with band energies, 7 runs (38 atoms, 16 k-points): from 8 s (bands at 1 k-point) to 2.1 min (bands at 320 k-points) on 16 vCPUs, summing to 7.8 min.", "BoltzTraP2, band interpolation and Boltzmann transport (38 atoms, 11 bands, 726 irreducible k-points): 31 s on 4 vCPUs (Intel Xeon).", "Together these used 2.1 vCPU-hours."]}}